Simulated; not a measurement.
{"formula": "Sc5SiS4", "space_group": "I4/m", "property": "electric field gradients and quadrupole couplings", "method": {"name": "r²SCAN", "program": "dft", "known_error": "In our tests on 74 crystals, 83 quadrupole couplings of various elements lay typically 10% from the measured ones, and within 25% four times in five, though small ones can be far off."}, "notes": ["The gradients are for atoms at rest. Vzz is the tensor's principal value of largest size. A coupling is the size of eQVzz/h, for the isotope's tabulated quadrupole moment Q (Stone, IAEA, INDC(NDS)-0833, 2021). A site's number counts its element's sites in the structure's order."], "caution": "Some of these results are doubtful; see the notes after them.", "structure": {"cell": {"a": 8.34, "c": 5.26}, "sites": [["Sc", "2a", 0, 0, 0], ["Sc", "8h", 0.2035, 0.4022, 0], ["Si", "2b", 0, 0, 0.5], ["S", "8h", 0.0995, 0.6981, 0]], "relaxed_in": "r²SCAN", "starting_structure": "a calculated one from the Alexandria database"}, "values": {"sites": {"Sc1": {"Vzz_1e21_V_per_m2": -4.26, "asymmetry": 0.0, "Vzz_axis": "along c (towards a neighbouring Si)", "isotope": "45Sc", "quadrupole_coupling_size_MHz": 22.7, "highest_NQR_line_MHz": 4.86}, "Sc2": {"Vzz_1e21_V_per_m2": -2.24, "asymmetry": 0.01, "Vzz_axis": "at right angles to c (along its bonds to S and Si)", "isotope": "45Sc", "quadrupole_coupling_size_MHz": 11.9, "highest_NQR_line_MHz": 2.56}, "Si": {"Vzz_1e21_V_per_m2": 0.91, "asymmetry": 0.0}, "S": {"Vzz_1e21_V_per_m2": 0.55, "asymmetry": 0.78, "isotope": "33S", "quadrupole_coupling_size_MHz": 0.918, "highest_NQR_line_MHz": 0.504}}}, "ground_state": {"method": "r²SCAN", "program": "dft", "energy_above_hull_meV_per_atom": 2, "magnetic_order": "none"}, "notes_on_the_results": {"notes": ["At Si and S, a coarser mesh of k-points may change the gradient by up to a quarter, or by 0.04 × 10²¹ V/m² where it is small."]}, "run_times": {"this_property": ["r²SCAN single point with electric field gradients, 2 runs (10 atoms): 8 s (1,215 k-points) and 11 s (2,592 k-points) on 16 vCPUs (AMD EPYC)."]}}